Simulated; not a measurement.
{"formula": "Na3NdPm2Te6", "space_group": "C2/m", "property": "refractive index and optical absorption", "method": {"name": "r²SCAN+rVV10 by independent particles, moved to HSE06's gap, without excitons, local fields, phonons or spin–orbit coupling", "program": "our DFT code", "known_error": "We have no test with 4f electrons held in the core, and in our tests on 54 other crystals with direct gaps over 1.2 eV, it missed the refractive index measured below the gap by 3% on average."}, "notes": ["If p, d or f levels of Te form a band edge, spin–orbit coupling mixes them, which can brighten a weak or forbidden transition, though not one that parity forbids. The 4f electrons of Nd and Pm are held in the core, so every transition from or to them is missing, and the real crystal can absorb light below these onsets.", "The onsets share the error of HSE06's gap. In our tests on six semiconductors with 4f electrons in the core, HSE06's gap was narrower than the measured one, mostly an edge of absorption, by 0.35 eV on average and by up to 0.6.", "Coordinates of k are in the reciprocal axes of the conventional cell.", "The remaining notes are on the crystal's structure and ground state.", "Nd and Pm are calculated as trivalent, with their 4f electrons held in the core, so those moments and levels are left out. Their PAW files are pslibrary's, regenerated with an added f projector that was set by agreement with VASP.", "The gap in r²SCAN+rVV10 is typically 20 to 30% too narrow, by our tests.", "With spin–orbit coupling a gap in r²SCAN+rVV10 is usually too narrow, so it needn't be nearer the real one than the gap without.", "The ground state's values with spin–orbit coupling are our DFT code's without it, plus the changes that VASP finds in r²SCAN, since our DFT code can't add it with our PAW files that hold 4f electrons in the core."], "caution": "Some of these results are doubtful; see the notes after them.", "values": {"refractive_index_at_long_wavelengths": 2.65, "electronic_permittivity": 7.02, "refractive_index_at_589_nm": 3.05, "refractive_index_at_589_nm_by_polarisation": {"perpendicular to the ab plane": 2.82, "along a": 3.15, "along b": 3.15}, "birefringence_at_long_wavelengths": 0.173, "birefringence_at_589_nm": 0.327, "abbe_number": null, "onset_of_direct_absorption_at_1_per_μm_eV": 2.69, "onset_above_band_gap_eV": 0.98, "onset_of_direct_absorption_at_10_per_μm_eV": 2.75, "direct_absorption_at_589_nm_per_μm": 0, "efficiency_of_an_ideal_solar_cell_0.5_μm_thick_by_direct_absorption_percent": 5.3}, "structure": {"cell": {"a": 7.791, "b": 13.487, "c": 7.877, "beta": 109.25}, "sites": [["Na", "2a", 0, 0, 0], ["Na", "4g", 0, 0.3338, 0], ["Nd", "2d", 0, 0.5, 0.5], ["Pm", "4h", 0, 0.1668, 0.5], ["Te", "4i", 0.2458, 0, 0.7421], ["Te", "8j", 0.2483, 0.3326, 0.7422]], "relaxed_in": "r²SCAN+rVV10", "starting_structure": "a calculated one from the Alexandria database"}, "ground_state": {"method": "r²SCAN+rVV10", "program": "our DFT code", "energy_above_hull_meV_per_atom": 0, "magnetic_order_without_4f_moments": "none"}, "notes_on_the_results": {"notes": ["Every transition is moved up by 0.37 eV, which makes the least direct gap 2.28 eV, as in HSE06. The band gap in HSE06 is 1.71 eV, and without phonons nothing is absorbed between the two.", "The transition across r²SCAN+rVV10's least direct gap, at a point near k = (0, 0.78, 0), is forbidden or nearly so: its Kane energy 2|p|²/m is under 0.01 eV. The first transition at that point whose mean Kane energy is 1 eV or more lies 0.57 eV higher.", "Direct absorption that is under 1 per μm, but can still matter in a thick piece, begins at the least direct gap of 2.28 eV.", "The polarisations' onsets lie close together: their spread, from where one reaches 1 per μm to where all do, is 0.05 eV.", "Up to 9 eV, the mean ε₂, smoothed by 0.1 eV, has peaks of 15 at 3.0 eV and 11 at 5.2 eV.", "The mean index rises by 0.6036 from 656 to 486 nm, for an Abbe number of 3.4, which doesn't count, since the crystal absorbs at or near those wavelengths.", "Sunlight (AM1.5G) offers 22.3 mA/cm² above the band gap of 1.71 eV, of which a film 500 nm thick on a mirror, with no reflection at its front, absorbs 4.2 by direct transitions. With only the radiative loss of a perfect absorber with that gap, a film's efficiency would be 5.3%. With so indirect a gap a real film also absorbs with a phonon's help, as silicon does, and could be far more efficient.", "Spin–orbit coupling, which is left out, narrows the least direct gap by an estimated 0.13 eV, and may move the onsets by as much.", "The remaining notes are on the crystal's structure and ground state.", "The ground state's band edges weren't searched for again with spin–orbit coupling, so its gap with that may be too wide."]}, "run_times": {"this_property": ["Our DFT code, HSE06 single point with band energies (12 atoms, 36 k-points, bands at 6 k-points): 4.3 min on 16 vCPUs (Intel Xeon).", "Our DFT code, r²SCAN+rVV10 single point with independent-particle optics (12 atoms, 45 k-points, 161 bands, k·p interpolation between the k-points): 2.4 min on 4 vCPUs (Intel Xeon).", "Our DFT code, r²SCAN+rVV10 single point with independent-particle optics (12 atoms, 45 k-points, 1 k-point for the optics, 39 empty bands): 39 s on 4 vCPUs (Intel Xeon).", "Together these used 82 vCPU-minutes."]}}